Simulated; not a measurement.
{"formula": "TiVGaC", "space_group": "P-6m2", "property": "orbital make-up of the electronic states", "method": {"name": "r²SCAN, with Löwdin's projections of the states", "program": "our DFT code", "known_error": "In our tests on 61 crystals, our DFT code and VASP agreed within 0.05 eV on a centre and 1 point on a share nine times in ten, but another choice of orbitals often changes a share by 10 to 60% of itself, and typically moves a centre by 0.1 eV, or by 0.3 for an early metal's d and 0.7 for a metal's p."}, "notes": ["Our DFT code projects the states on free atoms' orbitals, made orthogonal by Löwdin's method, and our own script averages over energy, so counts and shares are approximate.", "A shell's centre is the mean energy of the middle 80% of its filled states, over all its element's atoms, and its marks are the means around their 10% and 90% points. Its count includes its share of the bonds, so a formally empty shell has one too.", "Energies are from the Fermi level, and states are counted down to −17 eV. A shell may have gaps between its marks, so its centre is a mean and needn't be a level. Weight in a distant band can pull a mark far out, and the centre too.", "Densities of states are of both spins, and are converged to about 5%, except beside narrow peaks and in dips. Those at the Fermi level are averaged over about 0.1 eV, so beside a steep edge they take in its tail.", "The rest of the states lies in shells that aren't named, such as most elements' outer s, or in no orbital, as between the atoms. Most metals' empty p shells aren't projected on, so their neighbours' counts and shares take in part of that weight."], "structure": {"cell": {"a": 2.975, "c": 13.131}, "sites": [["Ti", "2g", 0, 0, 0.3321], ["V", "2h", "1/3", "2/3", 0.1586], ["Ga", "1a", 0, 0, 0], ["Ga", "1d", "1/3", "2/3", 0.5], ["C", "2i", "2/3", "1/3", 0.2417]], "relaxed_in": "r²SCAN", "starting_structure": "a calculated one from the Open Quantum Materials Database"}, "values": {"filled_shells": {"Ti 3d": {"electrons_per_atom": 2.8, "centre_eV": -2.59, "lower_mark_eV": -7.0, "upper_mark_eV": -0.5}, "V 3d": {"electrons_per_atom": 3.9, "centre_eV": -2.58, "lower_mark_eV": -6.3, "upper_mark_eV": -0.6}, "Ga 4s": {"electrons_per_atom": 1.2, "centre_eV": -6.31, "lower_mark_eV": -9.3, "upper_mark_eV": -2.8}, "Ga 4p": {"electrons_per_atom": 2.3, "centre_eV": -3.12, "lower_mark_eV": null, "upper_mark_eV": -1.1}, "C 2p": {"electrons_per_atom": 3.3, "centre_eV": -4.16, "lower_mark_eV": -5.6, "upper_mark_eV": -2.9}}, "states_at_the_fermi_level_per_eV_per_atom": 0.46, "mean_states_per_eV_per_atom_in_ranges_from_the_fermi_level": {"−1.5 to 0 eV": 0.46, "−0.3 to 0 eV": 0.34, "0 to 0.3 eV": 0.56, "0 to 1.5 eV": 0.71}, "shares_at_the_fermi_level_percent": {"V 3d": 48, "Ti 3d": 40, "Ga 4p": 7, "C 2p": 2, "Ga 4s": 1, "the rest": 3}, "states_at_the_fermi_level_per_eV_per_atom_of_its_element": {"Ti 3d": 0.74, "V 3d": 0.89, "Ga 4s": 0.009, "Ga 4p": 0.13, "C 2p": 0.031}}, "ground_state": {"method": "r²SCAN", "program": "our DFT code", "energy_above_hull_meV_per_atom": 5, "magnetic_order": "none"}, "notes_on_the_results": {"notes": ["Part of Ga 4p lies far down, among the s bands, which pull its lower mark down to −7.7 eV, so that isn't given as a value.", "Within 1.5 eV of the Fermi level the density of states, per eV and atom and averaged over about 0.1 eV, is highest (1.06) at +1.05 eV. Within 1.5 eV of the Fermi level it is lowest (0.29) at −0.20 eV."]}, "run_times": {"this_property": ["Our DFT code, r²SCAN single point with density of states (8 atoms, 588 k-points, 3,125-point k-mesh for the density of states): 42 s on 4 vCPUs (AMD EPYC)."]}}